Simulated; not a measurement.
{"formula": "K2SnI2Cl2", "space_group": "C2/m", "property": "electric field gradients and quadrupole couplings", "method": {"name": "r²SCAN+rVV10", "program": "dft", "known_error": "In our tests on 74 crystals, 83 quadrupole couplings of various elements lay typically 10% from the measured ones, and within 25% four times in five, though small ones can be far off."}, "notes": ["The gradients are for atoms at rest. Vzz is the tensor's principal value of largest size. A coupling is the size of eQVzz/h, for the isotope's tabulated quadrupole moment Q (Stone, IAEA, INDC(NDS)-0833, 2021).", "Spin–orbit coupling is left out, which can move the gradients at and beside Sn and I. In our tests it moved some heavy elements' by next to nothing, and Bi's in Bi₂Se₃ by over half.", "The remaining notes are on the crystal's structure and ground state.", "The gap of a halide in r²SCAN+rVV10 is typically 25 to 35% too narrow, by our tests."], "values": {"sites": {"K": {"Vzz_1e21_V_per_m2": 0.82, "asymmetry": 0.32, "isotope": "39K", "quadrupole_coupling_size_MHz": 1.19, "highest_NQR_line_MHz": 0.606}, "Sn": {"Vzz_1e21_V_per_m2": -3.09, "asymmetry": 0.1}, "I": {"Vzz_1e21_V_per_m2": -21.0, "asymmetry": 0.04, "isotope": "127I", "quadrupole_coupling_size_MHz": 349, "highest_NQR_line_MHz": 105}, "Cl": {"Vzz_1e21_V_per_m2": 5.99, "asymmetry": 0.09, "Vzz_axis": "towards a neighbouring Sn", "isotope": "35Cl", "quadrupole_coupling_size_MHz": 11.8, "highest_NQR_line_MHz": 5.93}}}, "structure": {"cell": {"a": 15.892, "b": 4.513, "c": 8.426, "beta": 120.88}, "sites": [["K", "4i", 0.1596, 0, 0.6033], ["Sn", "2a", 0, 0, 0], ["I", "4i", 0.4623, 0, 0.229], ["Cl", "4i", 0.1951, 0, 0.2734]], "relaxed_in": "r²SCAN+rVV10", "starting_structure": "a calculated one from the Alexandria database"}, "ground_state": {"method": "r²SCAN+rVV10", "program": "dft", "energy_above_hull_meV_per_atom": 45, "magnetic_order": "none"}, "notes_on_the_results": {"notes": ["By Löwdin's projections, Cl's p orbital along the axis of Vzz holds 1.79 electrons, and the two across it 1.94 each on average. These counts move charge from anions to cations, so they compare only between sites with like neighbours, and to about 0.03 electron. In our tests an imbalance of under 0.2 electron followed the gradient poorly."]}, "run_times": {"this_property": ["r²SCAN+rVV10 single point with electric field gradients (7 atoms, 144 k-points): 34 s on 4 vCPUs (Intel Xeon).", "r²SCAN+rVV10 single point (7 atoms, 144 k-points): 41 s on 4 vCPUs (Intel Xeon).", "Together these used 5.0 vCPU-minutes."]}}